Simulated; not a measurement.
{"formula": "CaAgAuSn", "space_group": "F-43m", "property": "optical response and colour of a metal", "method": {"name": "r²SCAN", "program": "dft", "known_error": "In our tests on 21 metals, its reflectance near 633 nm missed the measured one by 4 percentage points in the median, but by 19 to 28 in copper, TiN and AuAl₂, and in an earlier test by 38 in VN."}, "notes": ["The spectrum is that of independent particles, without local fields or spin–orbit coupling. The free electrons' damping isn't calculated, but taken as 0.1 eV. The transitions between bands are smeared by 0.1 eV, and their lifetimes, which would smooth peaks and dips, are left out.", "A reflectance is a flat surface's at normal incidence, and the colour is that of its mirror reflection in daylight. They and ε are means over polarisations. The film is free-standing and has that mean ε, and the sunlight is AM1.5G. The sphere is far smaller than the wavelength, and a value for a range is a mean over photon energy. The dip is the lowest clear local minimum from 390 to 750 nm, and its place is only rough.", "r²SCAN puts the filled d bands of Ag and Au too high, so any transitions from them begin too low, in a true metal by some tenths of an eV.", "The lowest plasmon is taken as the first energy at which ε₁ rises through zero with an ε₂ under 2, or under 5 if that zero is sharp. The strongest peak of energy loss can lie far higher. Over 8 eV ε₁ often grazes zero, so the plasmon can be many eV wide, and another zero could have counted. Its energy hasn't been tested against measurement."], "structure": {"cell": {"a": 7.001}, "sites": [["Ca", "4a", 0, 0, 0], ["Ag", "4c", 0.25, 0.25, 0.25], ["Au", "4d", 0.75, 0.75, 0.75], ["Sn", "4b", 0.5, 0.5, 0.5]], "relaxed_in": "r²SCAN", "starting_structure": "a calculated one from the Open Quantum Materials Database"}, "values": {"unscreened_plasma_energy_of_free_electrons_eV": 5.6, "lowest_plasmon_eV": 11.6, "interband_onset_eV": null, "reflectance_percent": {"450 nm": 57, "550 nm": 77, "633 nm": 80, "650 nm": 80}, "permittivity_at_633_nm": {"ε1": -24, "ε2": 18}, "dip_in_reflectance": {"wavelength_nm": 460, "reflectance_percent": 56}, "interband_ε2": {"0.5 eV": 46, "0.75 eV": 28, "1 eV": 21, "1.25 eV": 21, "1.5 eV": 40, "2 eV": 15, "3 eV": 8.1, "5 eV": 6.3}, "plasmonic_quality_−ε1/ε2_at_633_nm": 1.4, "colour_CIELAB": {"L*": 90, "a*": -1, "b*": 14, "C*": 14}, "sunlight_absorbed_by_an_opaque_piece_percent": 30, "daylight_through_a_10_nm_film_percent": 30, "absorption_of_a_small_sphere_in_water_um2_per_um3": {"400 to 700 nm": 20, "700 to 1350 nm": 4.1}, "mean_interband_ε2_from_800_to_2500_nm": 28}, "ground_state": {"method": "r²SCAN", "program": "dft", "energy_above_hull_meV_per_atom": 137, "magnetic_order": "none"}, "notes_on_the_results": {"notes": ["The mean ε₁ first rises through zero at 1.25 eV, but with an ε₂ of 23 that is too damped to count as a plasmon. The lowest zero that is sharp, or has little loss, is the plasmon at 11.60 eV.", "Up to 8 eV, the mean ε₂ of the transitions between bands has local peaks of 54 at 1.6 eV, 9.6 at 2.8 eV and 6.9 at 4.7 eV. It is already over 1 at 0.3 eV, the lowest energy that is looked at, so no onset is given. A clear window, in which it stays under 1 just above the plasmon, is looked for only where the plasmon lies under 5 eV.", "Between 0.5 and 5 eV, a small sphere of it in water absorbs with its most prominent peak at 3.41 eV, where its cross-section for each volume is 94 μm² per μm³ and ε is −3.4 + 3.9i. The sphere's plasmon needs ε₁ near −3.5 and a small ε₂."]}, "run_times": {"this_property": ["r²SCAN single point with independent-particle optics (4 atoms, 9×9×9 k-mesh, 63 bands, k·p interpolation between the k-points): 24 s on 4 vCPUs (Intel Xeon)."]}}